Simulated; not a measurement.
{"formula": "Ni20Zn3P6", "space_group": "Fm-3m", "property": "Bader charges", "method": {"name": "r²SCAN, with Bader's analysis of the density", "program": "our DFT code", "known_error": "In our tests on over 100 crystals, our DFT code's and VASP's mean charges of an element differed by 0.01 e in the median, and by about 0.3 e at most, in perchlorates, where our DFT code's match a calculation with all the electrons."}, "notes": ["Sites are numbered by element in the order of the structure's list, and are given only where an element's atoms differ by 0.05 e or more.", "A Bader charge is not an oxidation state: in a salt it's usually smaller, and in an alloy it also counts how the atoms share the space.", "Our own script averages the atoms' charges, and gives any maximum of the density on a bond between two like atoms of a non-metal or metalloid to those atoms.", "Electrons between the atoms, as in an electride, count as an atom's unless the density has a maximum there."], "structure": {"cell": {"a": 10.928}, "sites": [["Ni", "32f", 0.3811, 0.3811, 0.3811], ["Ni", "48h", 0, 0.1734, 0.1734], ["Zn", "4a", 0, 0, 0], ["Zn", "8c", 0.25, 0.25, 0.25], ["P", "24e", 0.2673, 0, 0]], "relaxed_in": "r²SCAN", "starting_structure": "a calculated one from the Alexandria database"}, "values": {"mean_charges_e": {"Ni": 0.04, "Zn": 0.51, "P": -0.4}, "charges_of_unlike_sites_e": {"Ni1": 0.09, "Ni2": 0.01, "Zn1": 0.64, "Zn2": 0.44}, "mean_basin_volumes_Å3": {"Ni": 11.0, "Zn": 12.0, "P": 11.8}}, "ground_state": {"method": "r²SCAN", "program": "our DFT code", "energy_above_hull_meV_per_atom": 21, "magnetic_order": "none"}, "run_times": {"this_property": ["Our DFT code, r²SCAN single point with Bader charges (29 atoms, 7×7×7 k-mesh): 41 s on 16 vCPUs (Intel Xeon)."]}}